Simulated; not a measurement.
{"formula": "Rb2KRhH6", "space_group": "Fm-3m", "property": "spin–orbit splittings at the band edges", "method": {"name": "r²SCAN with spin–orbit coupling", "program": "dft", "known_error": "In our tests on 11 semiconductors with no atom heavier than tellurium, r²SCAN's split-off energies were typically 5% under the measured ones (in Carrier and Wei, arXiv:cond-mat/0403409), while its gaps are usually too narrow, and its spin splittings have had only one test against measurement (Sakano et al., arXiv:1205.3005)."}, "notes": ["The bands, and so the gap, were made self-consistent with spin–orbit coupling, with no atom moved.", "The crystal has an inversion, which with time reversal keeps every level twofold, so no band's spins are split.", "The remaining notes are on the crystal's structure and ground state.", "The gap in r²SCAN is typically 20 to 30% too narrow, by our tests."], "structure": {"cell": {"a": 8.55}, "sites": [["Rb", "8c", 0.25, 0.25, 0.25], ["K", "4a", 0, 0, 0], ["Rh", "4b", 0.5, 0.5, 0.5], ["H", "24e", 0.3047, 0, 0]], "relaxed_in": "r²SCAN", "starting_structure": "a calculated one from the Alexandria database"}, "values": {"r²SCAN_gap_without_the_coupling_eV": 3.28, "r²SCAN_gap_with_the_coupling_eV": 3.15, "valence_top_at": "Γ", "conduction_bottom_at": "X", "valence_split_off_energy_eV": 0.21, "valence_spin_splitting_meV": 0, "valence_spin_splitting_coefficient_α_eV_Å": 0, "conduction_spin_splitting_meV": 0, "conduction_spin_splitting_coefficient_α_eV_Å": 0}, "ground_state": {"method": "r²SCAN", "program": "dft", "energy_above_hull_meV_per_atom": 0, "magnetic_order": "none"}, "notes_on_the_results": {"notes": ["Without the coupling, the valence edge at Γ is a threefold level. With it, the edge there is twofold, counting spins, and a fourfold level lies 206 meV lower, which is the split-off energy. The coupling has the reverse of its sign in p orbitals, so papers often give this energy a minus sign.", "Without the coupling, the conduction edge isn't a threefold level that lies clear of the other bands, so it gets no split-off energy."]}, "run_times": {"this_property": ["r²SCAN+SOC single point with band energies (10 atoms, 4×4×4 k-mesh, with a search for the band edges over many further k-points): 5 s on 16 vCPUs (AMD EPYC)."]}}